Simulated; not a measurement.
{"formula": "Pt3TeO8", "space_group": "P6_3mc", "property": "relaxed structure and formation energy", "method": {"name": "r²SCAN", "program": "our DFT code", "known_error": "On oxides and halides in our tests, it missed measured formation enthalpies by 0.07 eV per atom and volumes by 1% on average. Its competing phases and elements may have used any of our builds. Put on one zero, their energies agreed within 0.13 meV per atom in nine of ten, but about one magnetic run in fifty ended in another state."}, "notes": ["A learned potential took the relaxation's first steps, and DFT finished it. No distortion of lower symmetry was looked for, except any that an order of spins or orbitals brings, so the crystal may be unstable against one.", "The values with spin–orbit coupling rest on a further run, with no atom moved. All the others leave it out. In our tests on six compounds, our DFT code and VASP differed by 0.01 eV per atom on average in the coupling's effect on the formation energy.", "The hull is built from a list of measured and predicted phases of these elements, in the same method. Most of those were relaxed by a learned potential and then loosely by DFT, which in a few left the potential's cell as it was.", "In our tests the cohesive energies of 22 transition metals missed by 0.4 eV per atom on average, and a compound carries its elements' errors in proportion.", "A label such as O1 counts that element's sites, in the structure's order.", "The formation energy is relative to fcc Pt, trigonal Te and O₂ molecules.", "Our list of phases has no other structure of this formula, so none was compared."], "caution": "Some of these results are doubtful; see the notes after them.", "values": {"formation_energy_eV_per_atom": -0.604, "energy_above_hull_meV_per_atom": 129, "cohesive_energy_eV_per_atom": 4.11, "band_gap_eV": 0.4, "gap_is_direct": false, "least_direct_gap_eV": 0.63, "density_g_per_cm3": 9.12, "volume_Å3_per_atom": 12.76, "magnetic_order": "none", "formation_energy_with_spin_orbit_eV_per_atom": -0.621, "band_gap_with_spin_orbit_eV": 0.45, "least_direct_gap_with_spin_orbit_eV": 0.63, "dimensions_of_bonding": 3, "is_polar": true, "nearest_neighbours_Å": {"Pt–O": 2.01, "Te–O": 2.14}, "neighbours": {"Pt": "6 O at 2.01 to 2.05 Å [PtO₆ octahedron, angles 78 to 102°]", "Te": "6 O (3 at 2.14 and 3 at 2.20 Å) [TeO₆ octahedron, angles 77 to 108°]", "O1": "3 Pt at 2.03 Å", "O2": "3 Pt at 2.04 Å", "O3": "2 Pt at 2.01 Å and 1 Te at 2.20 Å", "O4": "2 Pt at 2.05 Å and 1 Te at 2.14 Å"}, "shortest_distances_of_other_pairs_Å": {"Pt–Pt": 3.13}, "lowest_mixture_of_other_formulas": [{"formula": "PtO2", "space_group": "Pnnm", "share_of_atoms": 0.75, "formation_energy_eV_per_atom": -0.625, "structure_is_from": "the Materials Project"}, {"formula": "TeO2", "space_group": "P4_32_12", "share_of_atoms": 0.25, "formation_energy_eV_per_atom": -1.056, "structure_is_from": "the Materials Project"}], "energy_above_that_mixture_meV_per_atom": 129}, "structure": {"cell": {"a": 6.279, "c": 8.968}, "sites": [["Pt", "6c", 0.1662, 0.8338, 0], ["Te", "2b", "1/3", "2/3", 0.2928], ["O", "2a", 0, 0, 0.1033], ["O", "2b", "1/3", "2/3", 0.896], ["O", "6c", 0.144, 0.856, 0.3797], ["O", "6c", 0.4748, 0.5252, 0.1276]], "relaxed_in": "r²SCAN", "before_relaxation": {"source": "a calculated one from the Alexandria database", "space_group": "P6_3mc", "cell": {"a": 6.326, "c": 9.313}, "sites": [["Pt", "6c", 0.1667, 0.8333, 0], ["Te", "2b", "1/3", "2/3", 0.2872], ["O", "2a", 0, 0, 0.1011], ["O", "2b", "1/3", "2/3", 0.8979], ["O", "6c", 0.1491, 0.8509, 0.3835], ["O", "6c", 0.4767, 0.5233, 0.1243]]}}, "notes_on_the_results": {"notes": ["With a gap as narrow as this crystal's, r²SCAN can put the wrong valley lowest, as it does in Ge.", "Through its 6 O, Pt shares edges with 4 Pt and 1 Te, and corners with 2 Te. Through its 6 O, Te shares edges with 3 Pt, and corners with 6 Pt.", "No moments survive from a start with parallel spins.", "The band gap is indirect, from Γ to M. The least direct gap lies at a point near k = (0.28, 0, 0). Here k is in the reciprocal axes of the conventional cell.", "In r²SCAN, a gap as narrow as this crystal's is often half the real one, or less."]}, "run_times": {"relaxation_and_ground_state": ["The learned potential PET-MAD, first guess at the structure, which DFT may not use (24 atoms): 16 s on 4 vCPUs (AMD EPYC).", "Our DFT code, r²SCAN single point, 4 runs (24 atoms): from 13 s (48 k-points) to 27 s (6×6×6 k-mesh) on 4 vCPUs (AMD EPYC), summing to 92 s.", "Our DFT code, r²SCAN relaxation (24 atoms, 100 k-points, 7 steps): 16 s on 16 vCPUs (AMD EPYC).", "Our DFT code, r²SCAN single point with band energies, 2 runs (24 atoms, 100 k-points): 11 s (bands at 28 k-points) and 27 s (bands at 60 k-points) on 16 vCPUs (AMD EPYC).", "Our DFT code, r²SCAN single point with band energies (24 atoms, 100 k-points, bands at 10 k-points): 25 s on 4 vCPUs (AMD EPYC).", "Our DFT code, r²SCAN+SOC single point with band energies (24 atoms, 48 k-points, bands at 10 k-points): 20 s on 16 vCPUs (AMD EPYC).", "Together these used 29 vCPU-minutes."]}}